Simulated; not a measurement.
{"property": "core-level binding energies and their shifts (XPS)", "surface": "GaN(0001), with OH on three in four of the top Ga atoms and H₂O on the rest", "species": "What this step leaves on the surface.", "step": "First ligand exchange, on GaN(0001), with OH on three in four of the top Ga atoms and H₂O on the rest: InMe₃ binds at O–H and loses Me as CH₄", "equation": "O–H* + InMe₃ → O–InMe₂* + CH₄", "notation": "A star marks what is bound to the surface. Me is methyl.", "molecules": ["InMe₃, trimethylindium (TMIn)", "CH₄, methane"], "structure_from": "r²SCAN+rVV10 in our DFT code relaxed it, after a search with a learned potential. In that functional the step's energy is -2.28 eV, where a negative one is downhill. That doesn't show that the step occurs, and the product may have lower forms.", "series": ["Core levels after a step on several surfaces: InMe₃ binds at X–H and loses Me as CH₄, changing the surface", "Core levels after a step on GaN(0001), with OH on three in four of the top Ga atoms and H₂O on the rest: MMe₃ binds at O–H and loses Me as CH₄, changing the central atom M"], "slab": "The slab was cut from the bulk crystal, with 4 bilayers, and H on three in four of the back's N atoms, which fills its bands. The lowest 2 bilayers and those H are held. The top's arrangement is the lowest in DFT of several that annealing with the learned potential PET-MAD-S proposed. Here its cell has 48 N, 48 Ga, 12 O, 29 H, In and 2 C in all, on 1.05 nm², which makes 0.95 of the added species per nm². The slab is undoped, so the field of the crystal's spontaneous polarisation isn't screened by carriers. The clean face is metastable, as a rearranged form of a slab of 132 atoms lies about 0.3 eV lower in r²SCAN+rVV10.", "definition": "A binding energy is the energy that takes one electron out of that atom's core shell, with the other electrons relaxed and the nuclei held, as in the main line of an X-ray photoelectron spectrum (XPS). It counts from the clean face's vacuum level, with the substrate's own lines held where they are on the clean face, as spectra are aligned in practice. A measured spectrum counts from the sample's Fermi level, and so lies several eV lower, so it's the distances between the lines here, the substrate's included, that compare with one. A shift is this line less the other, so that a positive one is a higher binding energy. Its initial-state part is the change in the depth of the shell's Kohn–Sham level without a hole, and its final-state part is the rest, which is negative where the hole is better screened. Satellites, multiplets and vibrations are left out.", "method": "Plane-wave PAW DFT in VASP 6.6.1, in r²SCAN, HSE06 and PBEsol, all on that one structure, with a cutoff of 450 eV, real-space projectors, Gaussian smearing of 0.05 eV, a shifted 2×2 mesh, and the Coulomb kernel cut off across the vacuum. The PAW files are N_GW, Ga_d, O, H, In_d and C. Each energy is the difference of two self-consistent total energies, with and without the hole (ΔSCF). The hole is spherical and has no spin, and the rest of the core is frozen. The runs have no spin. The electron leaves the slab. Our own classical correction turns the thin slab, with a hole in every cell, into a thick solid with one hole. It treats the hole as a charge in a layered dielectric (after Komsa and Pasquarello, Phys. Rev. Lett. 110, 095505, 2013), whose permittivity is the slab's own answer to a field in r²SCAN. With a hole the bands' fillings are held, with few or no empty bands, so VASP's warnings of too few bands and of their order are expected. The energy is minimised until a step gains under 3 meV, or for at most 16 steps (twice, if those still gain over 30), in PBEsol from the ground state's orbitals, and then in each other functional from the last one's. That aims at the state which grows out of the ground state, though where the hole pulls an empty level down, electrons can drift into it. HSE06 took one point of that mesh, plus r²SCAN's change from there to the whole mesh. Charges are Bader's, from critic2, and count the hole's own. They're only a rough guide to a shift, since a hole makes its atom's basin swell, and the border between two atoms of one element moves easily. So a species' gain of Bader electrons overstates what the hole draws from the slab, most of all where its atom is bonded to the surface. A bond here is a distance within about 0.4 Å of the sum of two covalent radii.", "scale": "The calculation gives only differences, so each functional is made to match one measured line of each element, which no shift depends on: In 3d5/2 at 443.9 eV from the Fermi level in indium (as given by the X-Ray Data Booklet), with HSE06 made to match r²SCAN on InMe3 gas instead; C 1s at 290.84 eV in CH4 gas (as given by Wang and Chong, 2025); O 1s at 539.9 eV in H2O gas (as given by Ozaki et al., 2016); Ga 2p3/2 at 1116.4 eV from the Fermi level in gallium (as given by the X-Ray Data Booklet), with HSE06 made to match r²SCAN on GaMe3 gas instead; N 1s at 405.52 eV in NH3 gas (as given by Jana and Herbert, 2023). ", "known_errors": "Our lab check was on OH, water and small molecules on oxides, half of them on TiO₂. r²SCAN missed 14 measured shifts between two lines of one element in one sample by 0.30 eV on average, or 11% of their mean size (HSE06 by 0.31 eV and PBEsol by 0.29 eV), and by 1.1 at most, and had the right sign in 14 of the 14 of 0.2 eV or more. It missed 4 distances between lines of unlike elements by 0.34 eV on average, or 0.16% (HSE06 by 0.26 eV and PBEsol by 0.53 eV), and by 0.5 at most. That met our own marks. It had no case like this one, with such a species on this sort of substrate, so these values' errors may be larger. The scale of In and Ga is set in a metallic crystal, and carries over to other materials less well. On such scales r²SCAN's binding energies of gases were off from measurements by -0.1 to +0.1 eV for Sn, -1.2 to -0.3 eV for Ti, -1.1 to -0.3 eV for Cr, +0.3 to +0.4 eV for Fe and +0.2 to +0.9 eV for Co (at most 0.3%), and no other element was tested. A distance between such a line and another element's has that error too, and shifts between like compounds should be surer. On the molecules by which we chose the PAW files, r²SCAN's shifts differed on average from those of all-electron PySCF, whose whole core relaxes, by 0.04 eV for In (2%; 3 molecules; 0.08 eV in the final-state part alone), 0.05 eV for C (1%; 10 molecules; 0.03 eV in the final-state part alone), 0.03 eV for O (2%; 8 molecules; 0.05 eV in the final-state part alone), 0.04 eV for Ga (2%; 4 molecules; 0.29 eV in the final-state part alone) and 0.04 eV for N (1%; 8 molecules; 0.02 eV in the final-state part alone). In tests on a few insulators and semiconductors, a line moved by 0.03 eV on average and 0.16 at most with the holes twice as far apart, at the same coverage (21 holes, in PBEsol); by 0.03 eV on average and 0.10 at most with a thicker slab (9 holes, in PBEsol); by 0.01 eV on average and 0.08 at most with a finer k-mesh (15 holes, in PBEsol); by 0.03 eV on average and 0.13 at most with a cutoff of 600 eV and exact projectors (9 holes, in r²SCAN). Between our thin slabs of one compound, the distance of the substrate's own lines from each other varies by up to about 0.4 eV (0.7 in SrTiO₃). No shift of a surface species from a free molecule was checked against measurements, and such a one also has the error of the face's vacuum level. The lines are for this coverage, and include the field of the species in the other cells. In three PBEsol tests outside metals, a quarter of the coverage moved a line by 0.14 to 0.37 eV, or 14 to 27% of the species' change to the vacuum level. A line also depends on its structure: bonds 0.02 Å shorter moved one molecule's Hf 4f by 0.22 eV.", "doubts_on_the_structure": ["Each line's atom is described by its bonds in the structure that was used."], "substrate": {"about": "Its own lines are of a hole on one atom near the clean slab's middle, which is only 6 Å under its outermost atoms, moved by their initial-state shifts to the mean of that element's atoms there.", "doubt": "This polar slab has a field of its own, which tilted the inner levels by about 0.12 eV a bilayer in a PBEsol test of one ending. That lowers the top's lines against the substrate's own by roughly 0.2 eV, which isn't taken out, and can be most of a shift.", "binding_energy_eV": {"Ga 2p3/2": {"r²SCAN": 1122.23, "HSE06": 1122.35, "PBEsol": 1122.02}, "N 1s": {"r²SCAN": 402.21, "HSE06": 402.36, "PBEsol": 402.37}}, "standard_deviation_of_those_atoms'_levels_in_r²SCAN_eV": {"Ga": 0.08, "N": 0.02}, "electronic_permittivity_in_the_slab's_middle_in_r²SCAN": 5.4, "change_of_the_vacuum_level_from_the_clean_face's_in_r²SCAN_eV": -0.07}, "lines": [{"line": "In 3d5/2", "atom": "In1", "which_is": "In in C2H6In, bonded to 2 C, and to 2 O of the surface", "atoms_like_it_with_itself": 1, "bond_lengths_ang": {"C": [2.16, 2.19], "surface O": [2.19, 2.23]}, "height_over_the_clean_face's_outermost_heavy_atom_ang": 1.5, "binding_energy_eV": {"r²SCAN": 449.58, "HSE06": 449.64, "PBEsol": 449.5}, "shifts": [{"from": "free InMe3's In bonded to 3 C", "eV": {"r²SCAN": -0.91, "HSE06": -0.86, "PBEsol": -1.01}, "initial-state_part_in_r²SCAN_eV": 0.2, "final-state_part_in_r²SCAN_eV": -1.11}], "in_r²SCAN": {"bader_charge_without_and_with_the_hole_e": [1.49, 1.88], "species'_gain_of_bader_electrons_with_the_hole": 0.22, "correction_for_the_hole's_images_already_included_eV": 3.6}}, {"line": "C 1s", "atom": "C2", "which_is": "C in C2H6In, bonded to 3 H and In", "atoms_like_it_with_itself": 2, "bond_lengths_ang": {"H": [1.09, 1.09, 1.09], "In": [2.16]}, "height_over_the_clean_face's_outermost_heavy_atom_ang": 2.7, "binding_energy_eV": {"r²SCAN": 288.57, "HSE06": 288.64, "PBEsol": 288.66}, "shifts": [{"from": "free InMe3's C bonded to 3 H and In", "eV": {"r²SCAN": -0.78, "HSE06": -0.74, "PBEsol": -0.81}, "initial-state_part_in_r²SCAN_eV": 0.27, "final-state_part_in_r²SCAN_eV": -1.05}], "in_r²SCAN": {"bader_charge_without_and_with_the_hole_e": [-0.38, -1.2], "species'_gain_of_bader_electrons_with_the_hole": 0.13, "correction_for_the_hole's_images_already_included_eV": 3.79}}, {"line": "O 1s", "atom": "O3", "which_is": "surface O bonded to H and Ga, and to In of the species", "atoms_like_it_with_itself": 2, "bond_lengths_ang": {"H": [0.99], "Ga": [1.88], "species In": [2.19]}, "hydrogen_bonds": ["donated to O, 1.78 Å from the H"], "height_over_the_clean_face's_outermost_heavy_atom_ang": 0.0, "binding_energy_eV": {"r²SCAN": 536.52, "HSE06": 536.54, "PBEsol": 536.47}, "in_r²SCAN": {"bader_charge_without_and_with_the_hole_e": [-1.32, -0.82], "range_of_the_like_atoms'_initial-state_shifts_from_this_one_eV": [0.0, 0.06], "correction_for_the_hole's_images_already_included_eV": 3.3}}], "agreement_of_the_functionals": {"shifts_whose_sign_they_agree_on": 2, "shifts_whose_sign_they_disagree_on": 0, "their_mean_span": "0.11 eV, or 13% of the shifts' mean size"}, "clean_face's_top_atoms'_binding_energies_in_r²SCAN_eV": ["O bonded to 2 H and Ga, 0.0 Å deep: 538.25", "O bonded to H and Ga, 0.0 Å deep: 536.27"], "structure": {"about": "In Å, with z along the outward normal. The atoms with lines are numbered, and the rest of the species and the slab's nearest atoms follow.", "cell_ang": [[11.006, 0.0, 0.0], [-5.503, 9.531, 0.0], [0.0, 0.0, 26.0]], "atoms": ["In1 0.00 0.00 0.00", "C2 1.04 -1.47 1.20", "O3 1.34 0.85 -1.51", "H 0.52 -2.43 1.16", "H 1.08 -1.13 2.24", "H 2.05 -1.60 0.83", "C -1.08 1.59 1.04", "H -1.02 1.34 2.10", "H -0.64 2.58 0.90", "H -2.14 1.64 0.78", "H 2.22 0.42 -1.37", "Ga 1.17 1.03 -3.38", "H -1.60 2.33 -0.99", "O -1.56 -0.38 -1.55", "H 1.36 -2.78 -1.14", "H 3.78 -1.35 -1.18", "H -2.43 -0.01 -1.30", "H 0.84 3.56 -1.13", "O -1.56 3.07 -1.60", "O 3.76 -0.45 -1.55", "O 0.74 -2.21 -1.61", "H -0.79 -2.95 -1.38", "N 3.01 1.06 -4.02", "N 0.25 -0.55 -4.03", "O -4.06 0.94 -1.55", "H 3.12 3.43 -1.34", "O 1.55 4.03 -1.57", "N 0.26 2.61 -4.01", "H -4.05 3.56 -1.14", "O 3.97 2.94 -1.57", "H -4.81 0.52 -1.11", "H 3.85 -4.34 -1.12", "Ga 3.91 -0.55 -3.38", "O 3.83 -3.47 -1.55"]}, "run_times": ["the ground state of a slab in VASP, in PBEsol and then r²SCAN, with its answer to a field (140 atoms): 1,199 s on 16 vCPUs (Intel Xeon).", "the ground state of a slab in VASP, in PBEsol and then r²SCAN and then HSE06 (140 atoms): 2,991 s on 16 vCPUs (AMD EPYC).", "a core hole of a slab in VASP, in PBEsol and then r²SCAN, 3 runs (140 atoms): 692 to 824 s each on 16 vCPUs (AMD EPYC).", "a core hole of a slab in VASP, in PBEsol and then r²SCAN and then HSE06, 3 runs (140 atoms): 2,205 to 3,473 s each on 16 vCPUs (AMD EPYC, Intel Xeon)."]}